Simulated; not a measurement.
{"formula": "Zn3V2O8", "space_group": "Cmce", "property": "Seebeck coefficient against doping and temperature", "of": {"carriers": "electrons"}, "method": {"name": "Boltzmann equation at a constant relaxation time, on HSE06's bands with spin–orbit coupling, as our own script fitted them to its levels and r²SCAN's", "program": "The DFT code and BoltzTraP2 26.3.1", "known_error": "In our only tests with gaps over 1 eV in r²SCAN, on three oxides and TiCoSb, whose gaps reach 2.2 eV, it fell short of all 14 measured coefficients, typically by a third. Our checks add no k-points between the lines that a note describes, so a value can occasionally be off by several times what they show, above all where many bands cross near an edge, as in a supercell."}, "notes": ["Each mass is that of one parabolic band with as many electrons and the same conductivity or Seebeck coefficient.", "The values without an axis are for grains of all orientations side by side.", "While one sign of carrier conducts, the coefficient depends on how the relaxation time changes with energy, and not on its length. The second set of values has scattering in proportion to the density of states, which in doped crystals missed measurements by more, nearly always falling short, and sometimes had the wrong sign.", "Doping only moves the Fermi level in the static crystal's bands, which is crude at 10²¹ per cm³. Phonon drag and polarons are left out, and whether the crystal can be so doped or so heated isn't calculated.", "The remaining notes are on the crystal's structure and ground state.", "In our tests on thirteen oxides of pentavalent V, the gap in r²SCAN was from 13% narrower than the measured one to 30% wider, and more often wider."], "caution": "Some of these results are doubtful; see the notes after them.", "values": {"net_doping_per_cm3": [1e+18, 1e+19, 1e+20, 1e+21], "seebeck_coefficient_microvolt_per_K": {"300 K": [-734, -536, -337, -139], "600 K": [-799, -600, -402, -206], "900 K": [-841, -642, -444, -248]}, "seebeck_coefficient_with_scattering_by_density_of_states_microvolt_per_K": {"300 K": [-714, -516, -317, -112], "600 K": [-767, -569, -370, -171], "900 K": [-811, -612, -414, -217]}, "seebeck_coefficient_by_axis_microvolt_per_K": {"a": {"300 K": [-726, -528, -329, -126], "600 K": [-793, -595, -397, -202], "900 K": [-838, -640, -441, -245]}, "b": {"300 K": [-760, -562, -366, -189], "600 K": [-884, -685, -488, -295], "900 K": [-920, -721, -523, -325]}, "c": {"300 K": [-741, -543, -344, -148], "600 K": [-797, -599, -400, -202], "900 K": [-834, -635, -437, -239]}}, "conductivity_over_relaxation_time_1e18_per_ohm_m_s": {"300 K": [0.0077, 0.076, 0.76, 6.8], "600 K": [0.0051, 0.051, 0.5, 4.6], "900 K": [0.0037, 0.037, 0.36, 3.4]}, "conductivity_over_relaxation_time_by_axis_1e18_per_ohm_m_s": {"a": {"300 K": [0.011, 0.11, 1.1, 9.6], "600 K": [0.007, 0.07, 0.69, 6.2], "900 K": [0.0049, 0.049, 0.49, 4.6]}, "b": {"300 K": [0.00057, 0.0057, 0.056, 0.53], "600 K": [0.00062, 0.0062, 0.062, 0.63], "900 K": [0.00066, 0.0066, 0.066, 0.67]}, "c": {"300 K": [0.011, 0.11, 1.1, 10], "600 K": [0.0076, 0.076, 0.76, 7.0], "900 K": [0.0054, 0.054, 0.54, 5.0]}}, "fermi_level_above_the_conduction_band_bottom_eV": {"300 K": [-0.17, -0.11, -0.05, 0.02], "600 K": [-0.39, -0.27, -0.15, -0.02], "900 K": [-0.63, -0.45, -0.27, -0.09]}, "conductivity_mass_in_electron_masses": {"300 K": [3.7, 3.7, 3.7, 4.1], "600 K": [5.6, 5.6, 5.6, 6.1], "900 K": [7.7, 7.7, 7.8, 8.3]}, "seebeck_mass_in_electron_masses": {"300 K": [6.5, 6.5, 6.4, 5.5], "600 K": [5.3, 5.3, 5.3, 5.1], "900 K": [4.9, 4.9, 4.9, 4.8]}, "highest_power_factor_over_relaxation_time_1e10_W_per_m_K2_s": {"300 K": 14, "600 K": 19, "900 K": 21}, "doping_at_that_power_factor_per_cm3": {"300 K": 6e+20, "600 K": 1e+21, "900 K": 1e+21}, "seebeck_coefficient_at_that_power_factor_microvolt_per_K": {"300 K": -185, "600 K": -206, "900 K": -248}, "gap_of_these_bands_eV": 4.32}, "structure": {"cell": {"a": 6.052, "b": 11.54, "c": 8.243}, "sites": [["Zn", "4a", 0, 0, 0], ["Zn", "8e", 0.25, 0.1361, 0.25], ["V", "8f", 0, 0.1223, 0.6202], ["O", "8f", 0, 0.0006, 0.7547], ["O", "8f", 0, 0.2501, 0.2277], ["O", "16g", 0.2284, 0.1183, 0.5011]], "relaxed_in": "r²SCAN", "starting_structure": "a calculated one from the Materials Project"}, "ground_state": {"method": "r²SCAN", "program": "dft", "energy_above_hull_meV_per_atom": 0, "magnetic_order": "none"}, "notes_on_the_results": {"notes": ["The bands are r²SCAN's, corrected by a fit to HSE06's own levels at 38 k-points. Near the edges the fit misses a point that is left out of it by about 6 meV, on average.", "The bands have a gap of 4.32 eV, against a gap of 3.07 eV in r²SCAN with spin–orbit coupling.", "Within 0.3 eV of their bottom, the conduction bands have minima at a point near k = (0.26, 0.37, 0) (2 valleys), at the zone-boundary point k = (0, 1, 0) (one valley, 0.11 eV higher), at a point near k = (0, 0.36, 0) (2 valleys, 0.12 eV higher), at the zone-boundary point k = (0, 0, 0.5) (one valley, 0.13 eV higher) and further off at other points. Here k is in the reciprocal axes of the conventional cell. Valleys with a barrier of under 15 meV between them count as one. Where two bands cross, the interpolation can make the crossing look like a valley.", "The sums count the calculated bands' states within 1.2 eV of the band edges, with BoltzTraP2's limit on the Fermi function's argument (fd._FD_XMAX) set to 60. For the second set, our script finds the mean squared velocity at each energy in bins of 0.005 meV, on up to eight randomly shifted k-meshes.", "BoltzTraP2 interpolated the bands from 360 k-points that symmetry leaves distinct, and misses further points near the edges by about 2 meV. The crystal's lattice planes lie up to 8.2 Å apart, so each k-point near a band edge was put on a line of 16 across the zone, at right angles to those planes. As a check, the sums were repeated with lines of half as many, and with a Fourier series that is smoother from one line to the next, each time with other random shifts. That changes the given tables of Seebeck coefficients and conductivities by 4% or less, with a coefficient's size taken as at least 86 μV/K and at most 500.", "The highest power factor is sought among the dopings of 10¹⁷ to 10²¹ per cm³ that give the coefficient the carriers' own sign, and leave the Fermi level within 0.5 eV of the gap. At 600 and 900 K it is still rising at one of those limits."]}, "run_times": {"this_property": ["r²SCAN+SOC single point with band energies, 9 runs (26 atoms, 45 k-points): from 19 s (bands at 8 k-points) to 3.4 min (bands at 61 k-points) on 16 vCPUs, summing to 11 min.", "Gaussian-process model of a hybrid's correction to the bands, 3 runs: 1 to 3 s each on 4 vCPUs (AMD EPYC), summing to 6 s.", "HSE06+SOC single point with band energies, 5 runs (26 atoms, 18 k-points, bands at 6 k-points, light settings): 1.9 to 3.9 min each on 32 vCPUs (AMD EPYC), summing to 14 min.", "BoltzTraP2, band interpolation and Boltzmann transport, 3 runs (26 atoms, 24 bands): from 35 s (183 irreducible k-points) to 45 s (360 irreducible k-points) on 4 vCPUs (AMD EPYC), summing to 1.9 min.", "BoltzTraP2, band interpolation and search for valleys (26 atoms, 24 bands, 123 irreducible k-points): 3 s on 4 vCPUs (AMD EPYC).", "Together these used 10 vCPU-hours."]}}